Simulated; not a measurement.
{"formula": "RbPuTe4", "space_group": "P4/nbm", "property": "Bader charges", "method": {"name": "r²SCAN+rVV10, with Bader's analysis of the density", "program": "our DFT code", "known_error": "In our tests on over 100 crystals, our DFT code's and VASP's mean charges of an element differed by 0.01 e in the median, and by about 0.3 e at most, in perchlorates, where our DFT code's match a calculation with all the electrons."}, "notes": ["A Bader charge is not an oxidation state: in a salt it's usually smaller, and in an alloy it also counts how the atoms share the space.", "Our own script averages the atoms' charges, and gives any maximum of the density on a bond between two like atoms of a non-metal or metalloid to those atoms.", "The values leave out spin–orbit coupling.", "The remaining notes are on the crystal's structure and ground state.", "A partly filled 5f shell has several states in r²SCAN, and a calculation can end in one that is up to 0.1 eV per atom above the lowest, with another gap and another ranking of the magnetic orders.", "With moments on an open 5f shell, the gap in r²SCAN+rVV10 was typically one to two thirds of HSE06's in our tests, both without spin–orbit coupling, which may narrow them.", "With spin–orbit coupling a gap in r²SCAN+rVV10 is usually too narrow, so it needn't be nearer the real one than the gap without.", "r²SCAN+rVV10 can choose the wrong magnetic order, or give one to a crystal that really has none."], "caution": "The crystal's structure or ground state is in some doubt; see the notes after the results.", "values": {"mean_charges_e": {"Rb": 0.79, "Pu": 1.57, "Te": -0.59}, "mean_basin_volumes_Å3": {"Rb": 29.9, "Pu": 22.5, "Te": 40.7}}, "structure": {"origin_choice": 2, "cell": {"a": 6.9, "c": 9.037}, "sites": [["Rb", "2a", 0.25, 0.25, 0], ["Pu", "2b", 0.25, 0.25, 0.5], ["Te", "8m", 0.107, 0.893, 0.2931]], "relaxed_in": "r²SCAN+rVV10", "starting_structure": "a calculated one from the Alexandria database"}, "ground_state": {"method": "r²SCAN+rVV10", "program": "our DFT code", "energy_above_hull_meV_per_atom": 0, "magnetic_order": "antiferromagnetic"}, "notes_on_the_results": {"notes": ["The remaining notes are on the crystal's structure and ground state.", "The ground state's moments on plutonium are the spins alone, without the orbital moments that spin–orbit coupling brings. The real moments on plutonium, and their order, may be quite different, or they may vanish.", "In its magnetic order, a distortion shifts atoms by up to 0.01 Å, which is averaged out in the structure that is given.", "The ground state's band edges weren't searched for again with spin–orbit coupling, so its gap with that may be too wide."]}, "run_times": {"this_property": ["Our DFT code, r²SCAN+rVV10 single point with Bader charges (24 atoms, 48 k-points, spin-polarised): 14 min on 16 vCPUs (Intel Xeon)."]}}